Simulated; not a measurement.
{"formula": "Ba2CdS3", "space_group": "Pnma", "property": "electric field gradients and quadrupole couplings", "method": {"name": "r²SCAN+rVV10", "program": "dft", "known_error": "In our tests on 74 crystals, 83 quadrupole couplings of various elements lay typically 10% from the measured ones, and within 25% four times in five, though small ones can be far off."}, "notes": ["The gradients are for atoms at rest. Vzz is the tensor's principal value of largest size. A coupling is the size of eQVzz/h, for the isotope's tabulated quadrupole moment Q (Stone, IAEA, INDC(NDS)-0833, 2021). A site's number counts its element's sites in the structure's order.", "The remaining notes are on the crystal's structure and ground state.", "The gap in r²SCAN+rVV10 is typically 20 to 30% too narrow, by our tests."], "caution": "Some of these results are doubtful; see the notes after them.", "structure": {"cell": {"a": 8.924, "b": 4.345, "c": 17.258}, "sites": [["Ba", "4c", 0.0785, 0.25, 0.2145], ["Ba", "4c", 0.2361, 0.25, 0.9578], ["Cd", "4c", 0.1215, 0.25, 0.6311], ["S", "4c", 0.0149, 0.25, 0.4038], ["S", "4c", 0.1847, 0.25, 0.775], ["S", "4c", 0.3803, 0.25, 0.5722]], "relaxed_in": "r²SCAN+rVV10", "starting_structure": "a measured one from the Crystallography Open Database"}, "values": {"sites": {"Ba1": {"Vzz_1e21_V_per_m2": -5.13, "asymmetry": 0.59, "isotope": "137Ba", "quadrupole_coupling_size_MHz": 29.3, "highest_NQR_line_MHz": 15.4}, "Ba2": {"Vzz_1e21_V_per_m2": -5.51, "asymmetry": 0.16, "isotope": "137Ba", "quadrupole_coupling_size_MHz": 31.4, "highest_NQR_line_MHz": 15.8}, "Cd": {"Vzz_1e21_V_per_m2": -1.13, "asymmetry": 0.57}, "S1": {"Vzz_1e21_V_per_m2": 7.24, "asymmetry": 0.97, "Vzz_axis": "along b", "isotope": "33S", "quadrupole_coupling_size_MHz": 12.1, "highest_NQR_line_MHz": 6.96}, "S2": {"Vzz_1e21_V_per_m2": 6.5, "asymmetry": 0.18, "Vzz_axis": "towards a neighbouring Cd", "isotope": "33S", "quadrupole_coupling_size_MHz": 10.9, "highest_NQR_line_MHz": 5.48}, "S3": {"Vzz_1e21_V_per_m2": 6.32, "asymmetry": 0.04, "Vzz_axis": "towards a neighbouring Cd", "isotope": "33S", "quadrupole_coupling_size_MHz": 10.6, "highest_NQR_line_MHz": 5.31}}}, "ground_state": {"method": "r²SCAN+rVV10", "program": "dft", "energy_above_hull_meV_per_atom": 0, "magnetic_order": "none"}, "notes_on_the_results": {"notes": ["By Löwdin's projections, S1's p orbital along the axis of Vzz holds 1.60 electrons, and the two across it 1.70 each on average; S2's p orbital along the axis of Vzz holds 1.59 electrons, and the two across it 1.66 each on average; S3's p orbital along the axis of Vzz holds 1.59 electrons, and the two across it 1.66 each on average. These counts move charge from anions to cations, so they compare only between sites with like neighbours, and to about 0.03 electron. In our tests an imbalance of under 0.2 electron followed the gradient poorly.", "Where the asymmetry is near 1, Vzz's sign and axis say little."]}, "run_times": {"this_property": ["r²SCAN+rVV10 single point with electric field gradients (24 atoms, 72 k-points): 14 s on 16 vCPUs (AMD EPYC).", "r²SCAN+rVV10 single point (24 atoms, 72 k-points): 26 s on 16 vCPUs (AMD EPYC).", "Together these used 11 vCPU-minutes."]}}